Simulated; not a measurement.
{"series": "The step along [1-210] (that of faces tilted towards (10-10)) on Ru(10-11)", "what_changes": "the terraces' width", "about": "These values are gathered from the members' own records, and the series may have further members that aren't given here. A pair of members is compared in the methods that have both. The methods disagree on it if two put it in opposite orders, each by more than any stated margin, and it's otherwise too close to tell if one is within that margin. Signs are counted likewise. A percentage is null where the mean size is within the margin. Agreement between methods doesn't show that they're right.", "quantities": [{"quantity": "the step's energy, in meV/Å, with its lowest ending", "methods_and_checks": ["Single points in VASP on PBEsol's structures, each stretched to the method's own bulk lattice, at 0 K and with no reconstruction. The slabs are about 18 Å thick, with 0.3 eV of smearing. The method missed our check against 13 measured step energies: r²SCAN+rVV10 was within 20% on Cu, Ag, Pt and Pb, but far off on TiN(111) and Nb(110). Its dipoles were 28% and 76% under two measured ones."], "members": [{"member": "8.5 Å, on (20-21)", "r²SCAN+rVV10": 113.8, "PBEsol": 111.6, "RPBE": 91.4, "LDA": 116.1}, {"member": "13.4 Å, on (30-32)", "r²SCAN+rVV10": 114.2, "PBEsol": 111.8, "RPBE": 90.9, "LDA": 116.4}, {"member": "18.2 Å, on (40-43)", "r²SCAN+rVV10": 114.2, "PBEsol": 110.8, "RPBE": 88.8, "LDA": 115.7}], "agreement": {"margin": 3.0, "all methods": {"on_each_member's_sign": {"agree": 3, "disagree": 0}, "on_each_pair's_order": {"agree": 0, "disagree": 0, "too_close_to_tell": 3}}, "PBEsol against r²SCAN+rVV10": {"on_each_member's_sign": {"agree": 3, "disagree": 0}, "on_each_pair's_order": {"agree": 0, "disagree": 0, "too_close_to_tell": 3}, "mean_difference": -2.67, "mean_absolute_difference_as_percent_of_the_mean_size": 2.3, "mean_absolute_difference_in_changes_between_members_as_percent_of_their_mean_size": null}, "RPBE against r²SCAN+rVV10": {"on_each_member's_sign": {"agree": 3, "disagree": 0}, "on_each_pair's_order": {"agree": 0, "disagree": 0, "too_close_to_tell": 3}, "mean_difference": -23.7, "mean_absolute_difference_as_percent_of_the_mean_size": 20.8, "mean_absolute_difference_in_changes_between_members_as_percent_of_their_mean_size": null}, "LDA against r²SCAN+rVV10": {"on_each_member's_sign": {"agree": 3, "disagree": 0}, "on_each_pair's_order": {"agree": 0, "disagree": 0, "too_close_to_tell": 3}, "mean_difference": 2.0, "mean_absolute_difference_as_percent_of_the_mean_size": 1.8, "mean_absolute_difference_in_changes_between_members_as_percent_of_their_mean_size": null}}}, {"quantity": "the step's dipole, in debye for each period, with its lowest ending", "methods_and_checks": ["Single points in VASP on PBEsol's structures, each stretched to the method's own bulk lattice, at 0 K and with no reconstruction. The slabs are about 18 Å thick, with 0.3 eV of smearing. The method missed our check against 13 measured step energies: r²SCAN+rVV10 was within 20% on Cu, Ag, Pt and Pb, but far off on TiN(111) and Nb(110). Its dipoles were 28% and 76% under two measured ones."], "members": [{"member": "8.5 Å, on (20-21)", "r²SCAN+rVV10": 0.064, "PBEsol": 0.058, "RPBE": 0.052, "LDA": 0.056}, {"member": "13.4 Å, on (30-32)", "r²SCAN+rVV10": 0.06, "PBEsol": 0.054, "RPBE": 0.048, "LDA": 0.052}, {"member": "18.2 Å, on (40-43)", "r²SCAN+rVV10": 0.067, "PBEsol": 0.06, "RPBE": 0.053, "LDA": 0.058}], "agreement": {"margin": 0.02, "all methods": {"on_each_member's_sign": {"agree": 3, "disagree": 0}, "on_each_pair's_order": {"agree": 0, "disagree": 0, "too_close_to_tell": 3}}, "PBEsol against r²SCAN+rVV10": {"on_each_member's_sign": {"agree": 3, "disagree": 0}, "on_each_pair's_order": {"agree": 0, "disagree": 0, "too_close_to_tell": 3}, "mean_difference": -0.00633, "mean_absolute_difference_as_percent_of_the_mean_size": 9.9, "mean_absolute_difference_in_changes_between_members_as_percent_of_their_mean_size": null}, "RPBE against r²SCAN+rVV10": {"on_each_member's_sign": {"agree": 3, "disagree": 0}, "on_each_pair's_order": {"agree": 0, "disagree": 0, "too_close_to_tell": 3}, "mean_difference": -0.0127, "mean_absolute_difference_as_percent_of_the_mean_size": 19.9, "mean_absolute_difference_in_changes_between_members_as_percent_of_their_mean_size": null}, "LDA against r²SCAN+rVV10": {"on_each_member's_sign": {"agree": 3, "disagree": 0}, "on_each_pair's_order": {"agree": 0, "disagree": 0, "too_close_to_tell": 3}, "mean_difference": -0.00833, "mean_absolute_difference_as_percent_of_the_mean_size": 13.1, "mean_absolute_difference_in_changes_between_members_as_percent_of_their_mean_size": null}}}]}